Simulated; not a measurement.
{"formula": "Ni3InN", "space_group": "Pm-3m", "property": "band gap", "method": {"name": "HSE06, without phonons or spin–orbit coupling, but for the values that name the coupling", "program": "dft", "known_error": "In our tests HSE06 closed several narrow gaps, of up to 0.3 eV, and an optical one of 0.75 eV. A zero can also be false where the real crystal has a lower symmetry."}, "notes": ["The calculation keeps the crystal's symmetry, so it could miss a gap that needs orbitals or charges to order, or atoms to pair."], "structure": {"cell": {"a": 3.837}, "sites": [["Ni", "3c", 0, 0.5, 0.5], ["In", "1a", 0, 0, 0], ["N", "1b", 0.5, 0.5, 0.5]], "relaxed_in": "r²SCAN", "starting_structure": "a calculated one from the Materials Project"}, "values": {"band_gap_eV": 0.0, "band_gap_with_spin_orbit_eV": 0.0}, "ground_state": {"method": "r²SCAN", "program": "dft", "energy_above_hull_meV_per_atom": 0, "band_gap_eV": 0.0, "magnetic_order": "none"}, "notes_on_the_results": {"notes": ["When HSE06 is made self-consistent with spin–orbit coupling, there is still no gap."]}, "run_times": {"this_property": ["HSE06 single point with band energies (5 atoms, 256 k-points, bands at 6 k-points): 33 s on 16 vCPUs (AMD EPYC).", "HSE06 single point (5 atoms, 256 k-points): 10 s on 16 vCPUs (Intel Xeon).", "r²SCAN+SOC single point with band energies (5 atoms, 500 k-points, with a search for the band edges): 35 s on 4 vCPUs (AMD EPYC).", "HSE06+SOC single point with band energies (5 atoms, 256 k-points, bands at 5 k-points): 2.2 min on 16 vCPUs (AMD EPYC).", "Together these used 48 vCPU-minutes."]}}